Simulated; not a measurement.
{"formula": "Ge4SeS3", "space_group": "P-1", "property": "a dopant's or impurity's charge states, levels and formation energy", "of": {"defect": "Cu on Ge's site", "site": ["Ge", "2i", 0.1141, 0.2519, 0.1172]}, "series": ["Guests on Ge's site in Ge4SeS3 (P-1)", "Cu on Ge's site in different crystals"], "results": {"r²SCAN+rVV10": {"method": {"name": "r²SCAN+rVV10 supercell at one k-point, searched from several starting structures in PBEsol, corrected for its size, and set against HSE06's band edges, with the energies of the states that are stable or nearly so from a larger supercell of 144 atoms at four k-points", "program": "VASP 6.6.1 for the supercells and the alignment of the band edges, and our DFT code for the host's permittivities, gap in HSE06 and competing phases, with our own scripts for the search, the relaxations and the size correction", "known_error": "As it's run here, against 45 measured levels of 3d metals on a site (19 in Si or Ge), this method was 0.21 eV off on average, or 17% of the gap (101% at worst), and mostly too high, where guessing mid-gap is 24% off. Any that it didn't find in the gap (8) count as at its edge. That missed our pass mark, since it often mistook the change from one guest to another. As it's run here, 30 levels of 3d metals were 0.19 eV from measured ones on average, or 22% of their mean depth, and mostly too high. Any that it didn't find in the gap (1) count as at its edge. The tests of the method as it's run here weren't blind: the calculation, and our rules for which values count, were refined after results on those cases had been seen, though nothing was fitted to them. With earlier builds and no larger supercell, a blind test passed our mark on 28 levels of Ti to Cu, nearly all in tetrahedral semiconductors, whose depths were 0.18 eV from measured ones on average (21% of the mean depth), though both in gaps of over 3.5 eV were 0.8 eV too high. Formation energies were checked only for 8 interstitial 3d metals in Si, and were 0.43 eV (16%) from measured ones on average, and mostly too low.", "formation_energies": "They are VASP's, all raised by 0.02 eV, which is our DFT code's difference from it on single points at a charge of −1, each with its own elements. That is because VASP's PAW files here are lighter."}, "values": {"host_band_gap_in_HSE06_eV": 1.62, "stable_charges": [0, -1, -3], "transition_levels": [{"charges": "0/-1", "above_valence_band_eV": 0.25, "below_conduction_band_eV": 1.37}, {"charges": "-1/-3", "above_valence_band_eV": 1.49, "below_conduction_band_eV": 0.13}], "formation_energy_with_fermi_level_at_valence_band_top_eV": {"0": 1.03, "-1": 1.28, "-2": 3.17, "-3": 4.25}, "formation_energy_with_fermi_level_in_mid_gap_eV": 0.47, "growth_for_these_energies": {"favours_the_defect": "most", "chemical_potentials_from_elements_at_0_K_eV": {"Cu": -0.37, "Ge": 0.0}, "in_equilibrium_with": ["the phases into which the crystal would decompose, in its place", "elemental Ge", "solid GeS₂ from the Materials Project", "solid Cu₅Ge₂S₇ (structure by analogy)"]}, "unpaired_electrons": {"0": 1, "-1": 0, "-3": 0}}, "bader_charges": {"method": "Bader's partition of r²SCAN+rVV10's density in our DFT code, on VASP's structures and spins, in units of e. They are usually much smaller than formal charges.", "by_the_cell's_charge": {"0": {"atom_that_it_replaces": 0.81, "nearest_neighbours": [{"element": "Se", "count": 1, "mean_charge": -0.63, "in_the_perfect_crystal": -0.68}, {"element": "S", "count": 2, "mean_charge": -0.85, "in_the_perfect_crystal": -0.86}]}, "−1": {"guest": 0.45, "atom_that_it_replaces": 0.81, "nearest_neighbours": [{"element": "Se", "count": 1, "mean_charge": -0.71, "in_the_perfect_crystal": -0.68}, {"element": "S", "count": 2, "mean_charge": -0.88, "in_the_perfect_crystal": -0.86}]}, "−3": {"guest": 0.27, "atom_that_it_replaces": 0.81, "nearest_neighbours": [{"element": "Ge", "count": 2, "mean_charge": 0.56, "in_the_perfect_crystal": 0.83}, {"element": "Se", "count": 1, "mean_charge": -0.73, "in_the_perfect_crystal": -0.68}, {"element": "S", "count": 2, "mean_charge": -0.9, "in_the_perfect_crystal": -0.86}]}}}, "second_code": {"method": "Our DFT code repeated the stable states in r²SCAN+rVV10 as single points on VASP's structures and spins, with its own PAW files and its own energies of the elements. It then searched each for a lower electronic state, with the spin free and the atoms held. The structures, the band edges, any change in a larger supercell and any hydrogen-like estimate are taken from the first calculation, so those aren't checked.", "levels_above_valence_band": {"(0/−1)": {"VASP_eV": 0.25, "dft_eV": 0.26, "difference_as_percent_of_the_gap": 0.8}, "(−1/−3)": {"VASP_eV": 1.49, "dft_eV": 1.51, "difference_as_percent_of_the_gap": 1.3}}, "formation_energy_from_the_elements_in_mid_gap": {"VASP_eV": 0.08, "dft_eV": 0.1}, "search_by_charge": {"0": "It found no state more than 0.05 eV lower.", "−1": "It found no state more than 0.05 eV lower.", "−3": "It found no state more than 0.05 eV lower."}}}, "HSE06": {"method": {"name": "HSE06 supercell at one k-point, with the atoms relaxed from where r²SCAN+rVV10 left them after a search in PBEsol, and corrected for its size, with r²SCAN+rVV10's changes of energy in a larger supercell of 144 atoms at four k-points", "program": "Our DFT code, after the semilocal runs in VASP 6.6.1, with our own scripts for the search, the relaxations and the size correction", "known_error": "As it's run here, against 45 measured levels of 3d metals on a site (19 in Si or Ge), this method was 0.18 eV off on average, or 16% of the gap (101% at worst), where guessing mid-gap is 24% off. Any that it didn't find in the gap (7) count as at its edge. That missed our pass mark, since it often mistook the change from one guest to another. As it's run here, 30 levels of 3d metals were 0.18 eV from measured ones on average, or 21% of their mean depth. Any that it didn't find in the gap (5) count as at its edge. The tests of the method as it's run here weren't blind: the calculation, and our rules for which values count, were refined after results on those cases had been seen, though nothing was fitted to them."}, "values": {"host_band_gap_eV": 1.64, "stable_charges": [0, -1, -3], "transition_levels": [{"charges": "0/-1", "above_valence_band_eV": 0.12, "below_conduction_band_eV": 1.52}, {"charges": "-1/-3", "above_valence_band_eV": 1.63, "below_conduction_band_eV": 0.01}]}}, "DD-RSH-CAM": {"method": {"name": "DD-RSH-CAM supercell at one k-point, with the atoms relaxed from where r²SCAN+rVV10 left them after a search in PBEsol, and also from where the other hybrid did, and corrected for its size, with r²SCAN+rVV10's changes of energy in a larger supercell of 144 atoms at four k-points", "program": "Our DFT code, after the semilocal runs in VASP 6.6.1, with our own scripts for the search, the relaxations and the size correction", "known_error": "As it's run here, against 42 measured levels of 3d metals on a site (19 in Si or Ge), this method was 0.23 eV off on average, or 19% of the gap (89% at worst), where guessing mid-gap is 24% off. Any that it didn't find in the gap (7) count as at its edge. That missed our pass mark, since it often mistook the change from one guest to another. It gave no value for 3 more. As it's run here, 27 levels of 3d metals were 0.44 eV from measured ones on average, or 51% of their mean depth. We count that as a miss. Any that it didn't find in the gap (7) count as at its edge. It gave no value for 3 more, which may be the harder ones. The tests of the method as it's run here weren't blind: the calculation, and our rules for which values count, were refined after results on those cases had been seen, though nothing was fitted to them."}, "values": {"host_band_gap_eV": 1.57, "stable_charges": [0, -1], "transition_levels": [{"charges": "0/-1", "above_valence_band_eV": 0.32, "below_conduction_band_eV": 1.26}]}}}, "formation_energy_from_the_elements_in_mid_gap": {"about": "The guest comes from its element at 0 K, and any atom that it replaces returns to its own, so no compound limits their chemical potentials. The Fermi level is in the middle of HSE06's gap, and each method has its own lowest charge there. The elements have r²SCAN's structures and magnetic orders in each method, but for weak moments and moves worth under 0.05 eV, and any change that r²SCAN found in a larger supercell is added in each. Unless it's noted otherwise, the r²SCAN and rev-vdW-DF2 values are VASP's, shifted by our DFT code's difference from it on single points in r²SCAN. The HSE06 value comes from the same code and supercells as its levels, with no dispersion forces. The rev-vdW-DF2 value comes from single points in VASP on r²SCAN's structures and spins, at each charge within 0.5 eV of the lowest in r²SCAN. HSE06's and rev-vdW-DF2's formation energies haven't been checked against measurements.", "r²SCAN+rVV10": {"program": "VASP, shifted towards our DFT code", "charge": -1, "energy_eV": 0.1}, "HSE06": {"program": "our DFT code", "charge": -1, "energy_eV": -0.17, "by_charge_with_fermi_level_at_valence_band_top_eV": {"0": 0.54, "−1": 0.65, "−3": 3.91}}, "rev-vdW-DF2": {"program": "VASP, shifted towards our DFT code", "charge": -1, "energy_eV": 0.42}, "agreement": {"on_the_sign": "they disagree", "spread_eV": 0.59, "spread_as_percent_of_the_mean_size": 257}}, "explaining_quantities": {"about": "These are for the first supercell, and the charges that came out stable, except those whose energy is only an estimate. Each functional relaxes from the last one's structure, and stops once it's predicted to gain under 8 meV more (16 in r²SCAN, after its first step), so distances may be a few hundredths of an Å off its own minimum, or still the last one's. One k-point can split bonds that should be equal, by as much as 6% for a soft centre in a narrow gap, and so a splitting of that size doesn't show a real distortion. A guest's move off its site may be false too. Orbitals are Kohn–Sham ones at the supercell's one k-point, which misses the band edges, and count from that functional's own valence-band top with no correction for the cell's charge, so they aren't transition levels. The nearest atoms needn't all be bonded.", "host_band_edges_on_r²SCAN+rVV10's_structure_with_the_mean_potentials_aligned": {"r²SCAN+rVV10": {"valence_band_top_eV": 0.0, "conduction_band_bottom_eV": 1.24}, "HSE06": {"valence_band_top_eV": -0.19, "conduction_band_bottom_eV": 1.43}}, "host_static_permittivity_in_r²SCAN_principal_values": [16.8, 17.2, 20.9], "r²SCAN+rVV10": {"moments_and_shares": "within VASP's atomic spheres", "nearest_atoms_of_the_replaced_atom_Å": {"S": [2.44, 2.44], "Se": [2.57]}, "by_charge": {"0": {"nearest_atoms_Å": {"S": [2.2, 2.2], "Se": [2.39]}, "guest_off_its_site_Å": 0.72, "largest_move_of_a_host_atom_Å": 0.15, "the_cell's_moment_μB": 1, "moment_on_the_guest_μB": 0.19, "highest_filled_orbital": {"eV": -0.18, "percent_on_the_guest": 4}, "lowest_empty_orbital": {"eV": -0.02, "percent_on_the_guest": 26}}, "-1": {"nearest_atoms_Å": {"S": [2.21, 2.21], "Se": [2.34]}, "guest_off_its_site_Å": 0.91, "largest_move_of_a_host_atom_Å": 0.15, "the_cell's_moment_μB": 0, "highest_filled_orbital": {"eV": -0.06, "percent_on_the_guest": 30}, "lowest_empty_orbital": {"eV": 1.38, "percent_on_the_guest": 1}}, "-3": {"nearest_atoms_Å": {"S": [2.4, 2.4], "Ge": [2.47, 2.47], "Se": [2.53]}, "guest_off_its_site_Å": 0.09, "largest_move_of_a_host_atom_Å": 1.13, "the_cell's_moment_μB": 0, "highest_filled_orbital": {"eV": 0.29, "percent_on_the_guest": 15}, "lowest_empty_orbital": {"eV": 1.36, "percent_on_the_guest": 1}}}}, "HSE06": {"moments_and_shares": "Hirshfeld's and Voronoi's, in our DFT code", "nearest_atoms_of_the_replaced_atom_Å": {"S": [2.43, 2.44], "Se": [2.56]}, "by_charge": {"0": {"nearest_atoms_Å": {"S": [2.21, 2.21], "Se": [2.4]}, "guest_off_its_site_Å": 0.77, "largest_move_of_a_host_atom_Å": 0.18, "the_cell's_moment_μB": 1, "moment_on_the_guest_μB": 0.23, "highest_filled_orbital": {"eV": -0.21, "percent_on_the_guest": 1}, "lowest_empty_orbital": {"eV": 0.28, "percent_on_the_guest": 21}}, "-1": {"nearest_atoms_Å": {"S": [2.24, 2.24], "Se": [2.38]}, "guest_off_its_site_Å": 0.85, "largest_move_of_a_host_atom_Å": 0.17, "the_cell's_moment_μB": 0, "highest_filled_orbital": {"eV": -0.16, "percent_on_the_guest": 6}, "lowest_empty_orbital": {"eV": 1.77, "percent_on_the_guest": 1}}, "-3": {"nearest_atoms_Å": {"S": [2.41, 2.42], "Ge": [2.5, 2.51], "Se": [2.55]}, "guest_off_its_site_Å": 0.13, "largest_move_of_a_host_atom_Å": 1.14, "the_cell's_moment_μB": 0, "highest_filled_orbital": {"eV": 0.33, "percent_on_the_guest": 10}, "lowest_empty_orbital": {"eV": 1.76, "percent_on_the_guest": 1}}}}, "DD-RSH-CAM": {"moments_and_shares": "Hirshfeld's and Voronoi's, in our DFT code", "nearest_atoms_of_the_replaced_atom_Å": {"S": [2.44, 2.44], "Se": [2.57]}, "by_charge": {"0": {"nearest_atoms_Å": {"S": [2.25, 2.25], "Se": [2.42]}, "guest_off_its_site_Å": 0.71, "largest_move_of_a_host_atom_Å": 0.21, "the_cell's_moment_μB": 1, "moment_on_the_guest_μB": 0.74, "highest_filled_orbital": {"eV": -0.21, "percent_on_the_guest": 0}, "lowest_empty_orbital": {"eV": 1.48, "percent_on_the_guest": 46}}, "-1": {"nearest_atoms_Å": {"S": [2.29, 2.29], "Se": [2.43]}, "guest_off_its_site_Å": 0.78, "largest_move_of_a_host_atom_Å": 0.2, "the_cell's_moment_μB": 0, "highest_filled_orbital": {"eV": -0.18, "percent_on_the_guest": 2}, "lowest_empty_orbital": {"eV": 1.72, "percent_on_the_guest": 1}}}}}, "structure": {"host": {"relaxed_in": "r²SCAN+rVV10", "relaxed_by": "our DFT code", "cell": {"a": 5.773, "b": 5.773, "c": 11.269, "alpha": 101.96, "beta": 101.63, "gamma": 101.46}, "sites": [["Ge", "2i", 0.1141, 0.2519, 0.1172], ["Ge", "2i", 0.2436, 0.6238, 0.6297], ["Ge", "2i", 0.2426, 0.8629, 0.371], ["Ge", "2i", 0.3783, 0.2491, 0.8775], ["Se", "2i", 0.299, 0.2985, 0.3499], ["S", "2i", 0.1939, 0.2135, 0.657], ["S", "2i", 0.2077, 0.6946, 0.1495], ["S", "2i", 0.2966, 0.8087, 0.8512]], "starting_structure": "an ordered model of a disordered alloy, made by putting other elements into a structure from the Materials Project or the Crystallography Open Database and relaxing it with the learned potential PET-OMat"}, "defect_in_r²SCAN+rVV10": {"supercell_vectors_Å": [[2.353, -11.303, 0.0], [-11.546, -0.059, -0.001], [-3.515, 2.827, -10.665]], "the_16_nearest_atoms_from_the_guest_by_charge_Å": {"0": [["S", -1.99, -0.93, -0.09], ["S", 0.47, 2.15, -0.08], ["Se", 0.98, -0.78, 2.03], ["Ge", -2.34, -0.47, 2.26], ["Ge", -0.05, 2.41, 2.29], ["S", -0.84, 0.69, -3.22], ["S", -2.42, 1.96, 1.99], ["Ge", 2.81, 2.42, -0.34], ["Ge", -1.8, -3.28, -0.34], ["Ge", -2.96, 2.37, -0.34], ["Ge", 0.29, -2.53, -2.85], ["Ge", 2.51, 0.29, -2.9], ["S", 3.84, -0.81, -0.05], ["S", 1.58, -3.6, -0.06], ["Ge", 1.1, -3.25, 2.3], ["Ge", 3.44, -0.39, 2.3]], "-1": [["S", 0.43, 2.13, -0.39], ["S", -1.99, -0.88, -0.4], ["Se", 1.04, -0.82, 1.93], ["Ge", -2.26, -0.47, 1.95], ["Ge", -0.02, 2.37, 1.97], ["S", -2.41, 1.97, 1.75], ["S", -0.78, 0.66, -3.49], ["Ge", 2.78, 2.41, -0.61], ["Ge", -1.78, -3.24, -0.6], ["Ge", -2.94, 2.37, -0.58], ["S", 1.59, -3.6, -0.29], ["S", 3.85, -0.82, -0.28], ["Ge", 0.3, -2.54, -3.13], ["Ge", 1.13, -3.3, 2.1], ["Ge", 2.56, 0.3, -3.18], ["Ge", 3.5, -0.39, 2.09]], "-3": [["S", 0.02, 2.38, 0.33], ["S", -2.32, -0.54, 0.31], ["Ge", 1.97, 0.29, -1.46], ["Ge", 0.15, -1.94, -1.53], ["Se", 0.56, -0.45, 2.43], ["S", -1.17, 0.99, -2.94], ["S", 3.48, -0.49, 0.37], ["S", 1.17, -3.33, 0.37], ["Ge", 2.34, 2.86, 0.12], ["Ge", -2.31, -2.9, 0.08], ["Ge", -2.69, -0.14, 2.64], ["Ge", -0.43, 2.68, 2.66], ["S", 2.32, -1.83, -2.52], ["Ge", 0.66, -2.9, 2.83], ["Ge", 2.96, -0.02, 2.88], ["Ge", -3.36, 2.67, 0.06]]}}}, "notes": {"on all the methods": ["Charges from +1 to −3 were calculated, in a supercell of 64 atoms whose images lie 11.5 Å apart. There, at one mean-value k-point, away from Γ, VASP relaxed 116 defect structures with PBEsol, and then, with r²SCAN+rVV10, the best at each charge that the defect held. A relaxation stops, often at its first step in the second functional, once it is predicted to gain under 4 meV more in the first or 8 meV in the second (16 after its first step), and that gain is counted. One that runs out of steps may have up to 50 meV left. The size correction (after Kumagai and Oba) uses a static permittivity of 17 to 21 by axis. Of the structures in PBEsol, 52 began from random distortions on the reported site, at charges of +1, 0, −1, −2 and −3, and 21 of these came to no usable end. Where PBEsol left other forms near the best there, the lowest few were relaxed in r²SCAN+rVV10 too. Last, six in PBEsol began from the best structure of a nearby charge. That stage found no clearly lower state that is counted. Since the first supercell's size can decide between close structures, one more of them, at a charge of 0, was relaxed in r²SCAN+rVV10 in a larger one too. No clearly lower state came of that. Each of three sites of Ge had its own search through the charges. The numbers here are for the site Ge1, on which the defect costs least in r²SCAN+rVV10, to within 0.05 eV, at a charge of 0. Of the four sites that Ge has, only three were calculated.", "The levels on the other sites are only for information, and are from r²SCAN+rVV10's energies in the first supercell, counted from HSE06's valence-band top. On Ge4 it costs 0.17 eV less in mid-gap, and has (0/−1) shallow, about 0.043 eV from the valence-band top by a hydrogen-like model; (−1/−3) at 1.57 eV. On Ge3 it costs 0.06 eV less in mid-gap, and has (0/−1) at 0.03 eV.", "Only the nearest neighbours are listed, so longer bonds may be left out.", "An element's sites are numbered in the order in which the structure lists them.", "Every value leaves out spin–orbit coupling, which in r²SCAN+rVV10 hardly changes the host's gap.", "The host was relaxed with its symmetry kept. On a coarser k-mesh that both codes took, VASP's gap with the supercell's PAW files differs from our DFT code's in HSE06 by +0.005 eV (+0.3%), and in DD-RSH-CAM by +0.045 eV (+2.9%). The conduction-band bottom is set by our DFT code's gap, so depths below it from VASP's cells would change by as much against VASP's own.", "DD-RSH-CAM's share of exact exchange comes from the electronic permittivity in r²SCAN, and wasn't made self-consistent.", "The search can still miss a lower structure. In 91 settled defects of a random sample, twelve further random starting structures at each charge that they held lowered the least energy at some Fermi level by over 0.1 eV in 11, in r²SCAN's first supercell. The median of those falls was 0.4 eV (17% of the gap), and the largest 1.9 eV. Counting unstable charges too, 27 of 424 states fell by over 0.1 eV. This record's values include no such further random structures.", "To scale any error here, 0.1 eV is 6.2% of this crystal's gap in HSE06. The tests and other runs of ours that the methods' notes cite mostly used earlier builds of the programs."], "on r²SCAN+rVV10": ["Aligned by the mean electrostatic potential, HSE06's valence-band top lies 0.19 eV below r²SCAN+rVV10's, and its conduction-band bottom 0.19 eV above r²SCAN+rVV10's, whose gap is 1.24 eV with the supercell's settings. Unless it is said below, a deep level stays put while those edges move, so its depth changes by that edge's shift.", "With r²SCAN+rVV10, VASP also relaxed the states that are stable or nearly so in a larger supercell, of 144 atoms whose images lie 15.3 Å apart, and corrected them likewise. That changed their energies by +0.01 eV at 0, +0.01 eV at −1, −0.05 eV at −2 and 0.00 eV at −3. In that cell they and the perfect crystal were last relaxed with four k-points in place of one, which by itself changed their energies by up to 0.05 eV. The results include those changes, while the structures and the relaxation that follows a capture are the first cell's. Any other charge takes the change of the nearest one that was repeated. Counting from the valence-band top, the first cell alone gave (0/−1) at 0.25 eV; (−1/−3) at 1.49 eV.", "Where one more hole or electron leaves the structure and the other spins much as they were, the number of such carriers that are taken to move with their band edge grows by at most one, and beyond the stable charges it doesn't fall. ", "The level (−1/−3) takes more than one electron at once (negative U), and there the charge −2 lies 0.40 eV higher. No positive state was found to be stable in the gap (though the crossing (+1/0) lies only 0.18 eV inside the valence band).", "At a charge of −1, it has 2 S at 2.21 Å and 1 Se at 2.34 Å, where Ge had 2 S at 2.44 Å and 1 Se at 2.56 Å, and lies 0.9 Å off the site. At a charge of 0, with one unpaired electron and 39% of the atoms' spin on one Cu and one Se, it has 2 S at 2.20 Å and 1 Se at 2.39 Å, where Ge had 2 S at 2.44 Å and 1 Se at 2.56 Å, and lies 0.7 Å off the site. At a charge of −3, it has 2 S at 2.40 Å, 2 Ge at 2.47 Å and 1 Se at 2.53 Å, where Ge had 2 S at 2.44 Å and 1 Se at 2.56 Å, and 2 Ge atoms have moved 1.0 to 1.1 Å towards the defect's site.", "These energies put the crystal 27 meV per atom above its competing phases of other formulas, which is within the functional's error, so it is taken as level with them, which narrows the chemical potentials' range or fixes them.", "The atoms then move, by 4.6 amu^½ Å in mass-weighted distance, and give 0.26 eV to phonons, so the emission peaks at 0.83 eV. Of that relaxation, 0.03 eV is the correction for the cell's size, mostly for the ions' polarisation beyond it. The motion and its forces are only those within the cell. By the forces that set off that motion, the phonons' mean energy is 17 meV, and so the Huang–Rhys factor is 16. That makes the band 0.15 eV wide at half its height in the cold, and 0.28 eV at 300 K. The two states' parabolas cross 0.66 eV up, which is the classical barrier to capture without light. Any error in HSE06's gap passes into these energies. That isn't among the levels above, since the state at a charge of −2 misses being stable by 0.40 eV where it comes nearest. In that state, with one unpaired electron and 69% of the atoms' spin on two Ge, two S and one Cu, it has 2 S at 2.39 Å, 2 Ge at 2.56 to 2.67 Å and 1 Se at 2.56 Å, where Ge had 2 S at 2.44 Å and 1 Se at 2.56 Å, and 2 Ge atoms have moved 0.8 to 1.1 Å towards the defect's site. Stiff modes rule the phonons' mean energy, so the Huang–Rhys factor is a lower bound. This isn't the light of a transition within Cu's own d or f shells, which wasn't calculated. In our tests of an earlier version of this method in GaN, emission peaks were 0.15 to 0.9 eV too low, or 4 to 26% of its gap.", "Where Cu has a partly filled d or f shell, its levels are less sure, since r²SCAN misplaces such a shell. That near the conduction-band bottom, and at so high a charge, (−1/−3) may not lie in the gap at all, given the error of the correction for the cell's size.", "With the Fermi level less than 0.34 eV below the conduction-band bottom its energy is below zero, so it would form until it had pushed the Fermi level back.", "At a charge of +1, where it isn't stable, the last carriers may be the band's own, which only so small a cell holds near the defect. The level (−1/−3) lies inside r²SCAN's own conduction band, and would leave the gap if it moved with that edge to HSE06's.", "The chemical potentials rest on energies at 0 K in r²SCAN+rVV10, by our DFT code, of the elements, the host and any competing phases, each relaxed within its symmetry and searched for lower magnetic states in small cells. Those phases were picked from lists of known and predicted crystals by earlier calculations and learned potentials' estimates, so one may have been missed. Unmeasured cells that seem to be only the host with a little of the guest weren't counted.", "The potentials depend on a compound of which our lists have no measured structure. If it isn't really so stable, the defect would usually cost less."], "on HSE06": ["Our DFT code then relaxed the perfect cell and five of the defect's structures in HSE06, on the same lattice but without dispersion forces. The perfect cell's atoms moved by up to 0.02 Å, which gained 0.02 eV, and the defect's structures were given the same moves beforehand. The valence-band top and the gap of 1.64 eV are HSE06's by our DFT code for the crystal's own cell, whose atoms were relaxed likewise, but on a k-mesh and with its symmetry kept. That widened the gap by 0.02 eV.", "At each structure's end our DFT code searched for a lower electronic state, with the net spin free. The atoms were held in that search, so it can miss a state that is lower only once they have moved. For the states that count it found none more than 0.03 eV lower.", "With r²SCAN+rVV10, VASP also relaxed the states that are stable or nearly so in a larger supercell, of 144 atoms whose images lie 15.3 Å apart, and corrected them likewise. That changed their energies by +0.01 eV at 0, +0.01 eV at −1, −0.05 eV at −2 and 0.00 eV at −3. In that cell they and the perfect crystal were last relaxed with four k-points in place of one, which by itself changed their energies by up to 0.05 eV. HSE06 wasn't run in that cell, and its energies at those charges are given the same changes. Any other charge takes the change of the nearest one that was repeated.", "As the Fermi level rises through the gap, the defect's charge goes from 0 to −1, then −3. (0/−1) lies 0.12 eV above the valence-band top and 1.52 eV below the conduction-band bottom. (−1/−3) lies 1.63 eV above the valence-band top and 0.01 eV below the conduction-band bottom. It takes more than one electron at once (negative U), and there the charge −2 lies 0.49 eV higher. No positive state was found to be stable in the gap (though the crossing (+1/0) lies only 0.15 eV inside the valence band).", "Counting from the valence-band top, the study from r²SCAN+rVV10's energies, in HSE06's gap of 1.62 eV on r²SCAN's structure, has (0/−1) at 0.25 eV; (−1/−3) at 1.49 eV.", "At a charge of −1, it has 2 S at 2.24 Å and 1 Se at 2.38 Å, where Ge had 2 S at 2.43 Å and 1 Se at 2.55 Å, and lies 0.9 Å off the site. At a charge of 0, with one unpaired electron and 41% of the atoms' spin on one Cu and one Se, it has 2 S at 2.21 Å and 1 Se at 2.40 Å, where Ge had 2 S at 2.43 Å and 1 Se at 2.55 Å, and lies 0.8 Å off the site. At a charge of −3, it has 2 S at 2.41 Å, 2 Ge at 2.51 Å and 1 Se at 2.55 Å, where Ge had 2 S at 2.43 Å and 1 Se at 2.55 Å, and 2 Ge atoms have moved 1.0 to 1.1 Å towards the defect's site.", "The defect's own relaxation in HSE06 gained 0.03 eV at +1, 0.03 eV at 0, 0.03 eV at −1, 0.04 eV at −2 and 0.03 eV at −3.", "The following capture's numbers are only for information, and aren't settled, since one of its two states isn't counted as stable. At a charge of −3 the defect can capture a hole from the valence-band top, which frees 1.14 eV. The atoms then move, by 5.1 amu^½ Å in mass-weighted distance, and give 0.31 eV to phonons, so the emission peaks at 0.83 eV. Of that relaxation, 0.03 eV is the correction for the cell's size, mostly for the ions' polarisation beyond it. The motion and its forces are only those within the cell. By the forces that set off that motion, the phonons' mean energy is 16 meV, and so the Huang–Rhys factor is 20. That makes the band 0.16 eV wide at half its height in the cold, and 0.30 eV at 300 K. The two states' parabolas cross 0.55 eV up, which is the classical barrier to capture without light. Any error in HSE06's gap passes into these energies. This capture is at the level (−2/−3), 1.14 eV above the valence-band top and 0.49 eV below the conduction-band bottom. That isn't among the levels above, since the state at a charge of −2 misses being stable by 0.49 eV where it comes nearest. In that state, with one unpaired electron and 51% of the atoms' spin on two Ge and one Cu, it has 2 S at 2.41 Å, 1 Se at 2.60 Å and 2 Ge at 2.63 to 2.76 Å, where Ge had 2 S at 2.43 Å and 1 Se at 2.55 Å, and one Ge atom has moved 1.1 Å towards the defect's site.", "Where Cu has a partly filled d or f shell, its levels are less sure, since its starting structures and spins come from semilocal functionals, and a hybrid too can misplace such a shell. That near the conduction-band bottom, and at so high a charge, (−1/−3) may not lie in the gap at all, given the error of the correction for the cell's size."], "on DD-RSH-CAM": ["Our DFT code then relaxed the perfect cell and six of the defect's structures in DD-RSH-CAM, on the same lattice but without dispersion forces. The perfect cell's atoms moved by up to 0.01 Å, which gained 0.01 eV, and the defect's structures were given the same moves beforehand. The valence-band top and the gap of 1.57 eV are DD-RSH-CAM's by our DFT code for the crystal's own cell, whose atoms were relaxed likewise, but on a k-mesh and with its symmetry kept. That widened the gap by 0.01 eV. DD-RSH-CAM's share of exact exchange falls from 100% at short range to 9% at long range, which is the inverse of the crystal's electronic permittivity, and is half way between at 0.4 Å.", "At each structure's end our DFT code searched for a lower electronic state, with the net spin free. The atoms were held in that search, so it can miss a state that is lower only once they have moved. For the states that count it found none more than 0.03 eV lower.", "At a charge of −2 the defect was also relaxed from the structure and spin that it has in HSE06, which gave no clearly lower state that it holds tightly.", "With r²SCAN+rVV10, VASP also relaxed the states that are stable or nearly so in a larger supercell, of 144 atoms whose images lie 15.3 Å apart, and corrected them likewise. That changed their energies by +0.01 eV at 0, +0.01 eV at −1, −0.05 eV at −2 and 0.00 eV at −3. In that cell they and the perfect crystal were last relaxed with four k-points in place of one, which by itself changed their energies by up to 0.05 eV. DD-RSH-CAM wasn't run in that cell, and its energies at those charges are given the same changes. Any other charge takes the change of the nearest one that was repeated.", "No positive state was found to be stable in the gap.", "Counting from the valence-band top, the study from r²SCAN+rVV10's energies, in HSE06's gap of 1.6 eV, has (0/−1) at 0.25 eV; (−1/−3) at 1.49 eV. That puts (0/−1) 1.37 eV and (−1/−3) 0.13 eV below HSE06's conduction-band bottom.", "At a charge of −1, it has 2 S at 2.29 Å and 1 Se at 2.43 Å, where Ge had 2 S at 2.43 Å and 1 Se at 2.56 Å, and lies 0.8 Å off the site. At a charge of 0, with one unpaired electron and 74% of the atoms' spin on one Cu, it has 2 S at 2.25 Å and 1 Se at 2.42 Å, where Ge had 2 S at 2.43 Å and 1 Se at 2.56 Å, and lies 0.7 Å off the site.", "At a charge of −3 it can rearrange, but the best such structure that was found misses being stable by 0.13 eV where it comes nearest: it has 2 S at 2.44 Å, 2 Ge at 2.56 Å and 1 Se at 2.59 Å, where Ge had 2 S at 2.43 Å and 1 Se at 2.56 Å, and 2 Ge atoms have moved 1.0 to 1.1 Å towards the defect's site.", "In DD-RSH-CAM some of the charge is in a band at a charge of +1, so that state is left out.", "The defect's own relaxation in DD-RSH-CAM gained 0.12 eV at 0, 0.08 eV at −1, 0.21 eV at −2 and 0.07 eV at −3.", "Of that relaxation, 0.08 eV is the correction for the cell's size, mostly for the ions' polarisation beyond it. The motion and its forces are only those within the cell. By the forces that set off that motion, the phonons' mean energy is 20 meV, and so the Huang–Rhys factor is 12. That makes the band 0.17 eV wide at half its height in the cold, and 0.27 eV at 300 K. The two states' parabolas cross 1.0 eV up, which is the classical barrier to capture without light. Any error in DD-RSH-CAM's gap passes into these energies. Stiff modes rule the phonons' mean energy, so the Huang–Rhys factor is a lower bound. This isn't the light of a transition within Cu's own d or f shells, which wasn't calculated. This hybrid's light, as it's calculated here, wasn't checked against measurement.", "Where Cu has a partly filled d or f shell, its levels are less sure, since its starting structures and spins come from semilocal functionals, and a hybrid too can misplace such a shell."]}, "run_times": ["HSE06 single point, with a search for lower states, in our DFT code, 2 runs (64 atoms): 354 to 770 s each on 8 vCPUs (AMD EPYC, Intel Xeon).", "HSE06 relaxation, with a search for lower states, in our DFT code, 6 runs (64 atoms): 331 to 2,253 s each on 8 vCPUs (AMD EPYC, Intel Xeon).", "HSE06 band edges of the host in our DFT code, 2 runs (16 atoms): 30 to 55 s each on 16 vCPUs (AMD EPYC).", "HSE06 relaxation of the host's own cell in our DFT code (16 atoms): 64 s on 8 vCPUs (Intel Xeon).", "DD-RSH-CAM single point, with a search for lower states, in our DFT code, 2 runs (64 atoms): 143 to 737 s each on 8 vCPUs (AMD EPYC, Intel Xeon).", "DD-RSH-CAM relaxation, with a search for lower states, in our DFT code, 8 runs (64 atoms): 250 to 8,120 s each on 8 vCPUs (AMD EPYC, Intel Xeon).", "DD-RSH-CAM band edges of the host in our DFT code, 2 runs (16 atoms): 67 to 84 s each on 16 vCPUs (Intel Xeon).", "DD-RSH-CAM relaxation of the host's own cell in our DFT code (16 atoms): 215 s on 8 vCPUs (Intel Xeon).", "HSE06 single point of a reference in our DFT code, 2 runs (1 to 2 atoms): 14 to 18 s each on 8 vCPUs (AMD EPYC).", "r²SCAN+rVV10 single point, with a search for lower states, in our DFT code, 4 runs (64 atoms): 56 to 96 s each on 8 vCPUs (AMD EPYC).", "r²SCAN+rVV10 single point of a reference in our DFT code, 2 runs (1 to 2 atoms): 3 s each on 8 vCPUs (AMD EPYC)."]}